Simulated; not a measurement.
{"formula": "Co2GeO3", "space_group": "P-1", "property": "effective masses", "method": {"name": "r²SCAN+U without spin–orbit coupling or phonons, as the bare bands' conductivity masses, averaged over each edge's carriers at 300 K", "program": "The DFT code and BoltzTraP2 26.3.1", "known_error": "We have no test on magnets, whose masses depend strongly on the functional and the U."}, "notes": ["A carrier's mass is the harmonic mean over directions.", "The distance to the next band is the least at one k-point, among the states within 0.1 eV of the edge.", "The moments are held in their order, which a real crystal may have lost at 300 K. Another order, even of nearly the same energy, can halve or double a heavy mass.", "These masses can depend strongly on the U, and with the same U two codes differed by a quarter in one of our tests. Real carriers in such a crystal may hop as small polarons, which are left out.", "The remaining notes are on the crystal's structure and ground state.", "In our tests on oxides, the gap in r²SCAN with a U missed measured ones by 0.5 eV on average, and was about as often too wide as too narrow.", "r²SCAN+U can choose the wrong magnetic order, or give one to a crystal that really has none."], "caution": "The crystal's structure or ground state is in some doubt; see the notes after the results.", "values": {"electron_mass_mₑ": 2.1, "electron_masses_by_direction_mₑ": {"at 18° from [1−1−1]": 1.2, "at 16° from the normal to the bc plane": 1.9, "at 15° from [01−1]": 17}, "electron_density_of_states_mass_mₑ": 3.6, "effective_density_of_conduction_states_at_300_K_per_cm3": 1.7e+20, "distance_to_the_next_conduction_band_of_its_spin_eV": 0.13, "hole_mass_mₑ": 1.7, "hole_masses_by_direction_mₑ": {"at 21° from [11−1]": 0.93, "at 21° from [011]": 2.1, "at 7° from [101]": 4.5}, "hole_density_of_states_mass_mₑ": 2.3, "effective_density_of_valence_states_at_300_K_per_cm3": 9e+19, "distance_to_the_next_valence_band_of_its_spin_eV": 0.34}, "structure": {"cell": {"a": 5.024, "b": 5.338, "c": 6.082, "alpha": 90.89, "beta": 92.87, "gamma": 113.14}, "sites": [["Co", "2i", 0.0222, 0.3579, 0.2044], ["Co", "2i", 0.2265, 0.9274, 0.3757], ["Ge", "2i", 0.3891, 0.3154, 0.7594], ["O", "2i", 0.0423, 0.2849, 0.8819], ["O", "2i", 0.1794, 0.2737, 0.4857], ["O", "2i", 0.3607, 0.9505, 0.718]], "relaxed_in": "r²SCAN+U (U = 2.3 eV on Co)", "starting_structure": "a calculated one from the Alexandria database"}, "ground_state": {"method": "r²SCAN+U", "program": "dft", "energy_above_hull_meV_per_atom": 261, "magnetic_order": "antiferromagnetic"}, "notes_on_the_results": {"notes": ["The magnetic cell is twice as large as the crystal's primitive cell. That folds the bands, so the next band can be the same one, brought from another wavevector.", "The remaining notes are on the crystal's structure and ground state.", "The crystal's relaxation began in space group C2/c with 12 atoms in the primitive cell, and didn't keep that symmetry.", "The lowest calculated mixture of competing phases rests on the fitted energy of Co, with which that metal's compounds are usually off by 0.1 eV for each of its atoms, and seldom by over 0.3. Alloys and other metal-rich compounds of Co are left out in r²SCAN+U, and one of them might lower the mixture."]}, "run_times": {"this_property": ["r²SCAN+U single point with band energies, 6 runs (24 atoms, 126 k-points, spin-polarised): from 41 s (bands at 1 k-point) to 1.8 min (bands at 320 k-points) on 16 vCPUs, summing to 8.1 min.", "BoltzTraP2, band interpolation and Boltzmann transport (24 atoms, 12 bands, 616 irreducible k-points): 14 s on 4 vCPUs (AMD EPYC).", "Together these used 2.2 vCPU-hours."]}}